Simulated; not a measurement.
{"formula": "SrMgZn2In", "space_group": "Imm2", "property": "Bader charges", "method": {"name": "r²SCAN, with Bader's analysis of the density", "program": "our DFT code", "known_error": "In our tests on over 100 crystals, our DFT code's and VASP's mean charges of an element differed by 0.01 e in the median, and by about 0.3 e at most, in perchlorates, where our DFT code's match a calculation with all the electrons."}, "notes": ["Sites are numbered by element in the order of the structure's list, and are given only where an element's atoms differ by 0.05 e or more.", "A Bader charge is not an oxidation state: in a salt it's usually smaller, and in an alloy it also counts how the atoms share the space.", "Our own script averages the atoms' charges, and gives any maximum of the density on a bond between two like atoms of a non-metal or metalloid to those atoms.", "Electrons between the atoms, as in an electride, count as an atom's unless the density has a maximum there."], "values": {"mean_charges_e": {"Sr": 1.34, "Mg": 1.41, "Zn": -0.78, "In": -1.18}, "charges_of_unlike_sites_e": {"Zn1": -1.03, "Zn2": -0.54}, "mean_basin_volumes_Å3": {"Sr": 20.5, "Mg": 8.4, "Zn": 26.1, "In": 37.3}}, "structure": {"cell": {"a": 4.141, "b": 4.614, "c": 12.389}, "sites": [["Sr", "2a", 0, 0, 0], ["Mg", "2b", 0, 0.5, 0.2387], ["Zn", "2a", 0, 0, 0.599], ["Zn", "2b", 0, 0.5, 0.7171], ["In", "2a", 0, 0, 0.3771]], "relaxed_in": "r²SCAN", "starting_structure": "a calculated one from the Alexandria database"}, "ground_state": {"method": "r²SCAN", "program": "our DFT code", "energy_above_hull_meV_per_atom": 69, "magnetic_order": "none"}, "run_times": {"this_property": ["Our DFT code, r²SCAN single point with Bader charges (5 atoms, 768 k-points): 30 s on 4 vCPUs (AMD EPYC)."]}}